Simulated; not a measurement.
{"film": "amorphous In–Ga–Zn oxide (In:Ga:Zn = 1:1:4)", "defect": "one added H", "method": "Plane-wave PAW DFT in VASP 6.6.1, with the potentials In_d, Ga_d_GW, Zn, O and H, at 450 eV, in a periodic amorphous cell of about 72 metal atoms, made self-consistent at the one k-point (¼, ¼, ¼). Each run begins with a rough one in PBEsol, which in a charged cell gives a BRMIX warning, as it starts from neutral atoms. Every run is a single point at a structure that r²SCAN relaxed in our DFT code, in a cell that a learned potential had quenched. A defect's structure is a minimum from a search about one site. It needn't be the lowest there, nor its charge the stable one. The cell has one defect for about 100 O, and a uniform background cancels any charge. Its O are matched to the perfect film's by the least movement, which also names any vacant site, and a distance from the defect is from the nearest of that site and its H. The O K edge is the absorption of X-rays by one O's 1s electron, in the dipole approximation, as the mean of three polarisations. The cell is made self-consistent, without spin, with a whole 1s electron or half of one taken from that O and from the cell, in the meta-GGA r²SCAN or LAK. With that density held, the empty levels are found at four special k-points. A line's energy is its level, plus the cost in total energy of the whole hole in the same functional, plus one constant for each method, which puts crystalline ZnO's highest peak at 537.6 eV, the median of seven published spectra, which span 1.1 eV. Lines are Gaussians, 1 eV wide at half height, and there are no vibrations or excitations of a second electron. Everything is for 528 to 548 eV. The edge is where the cross-section first reaches 0.25 Mb, the mean energy is weighted by it, and a peak is a maximum that stands out by 3% of the highest. An initial-state shift is the depth of r²SCAN's 1s level with no hole, less the mean in the perfect cell. For that, the levels of the half of the atoms that lie furthest from the defect are aligned with the perfect cell's. The O is the hydroxyl's, or at a vacancy the one within 4 Å whose level the vacancy changes most, up or down. It's compared with the O at the same site of the perfect film. A film's spectrum would be the mean over all its O. The initial-state shifts aren't corrected for the charged defect's periodic images or background. In, Ga and Zn count as bonded to O within 2.65, 2.35 and 2.5 Å, and to H within 2.45, 2.2 and 2.25, and H to O within 1.3.", "film's_making": "The film is modelled by 6 cubic, periodic and stoichiometric cells of 156 atoms, with no surface and no hydrogen of their own. A learned potential cooled each from a melt, at 10 K/ps from 1,900 to 700 K, at no pressure. 2 more of this film's cells were dropped for beginning to crystallise. r²SCAN relaxed the cells to zero pressure, though a cube keeps a shear stress of about 1 GPa, and aged them: it put a vacancy (neutral, and +2) or a proton at each O, or a hydride beside each metal atom, relaxed, undid that and relaxed again, and kept any form that was over 0.04 eV lower with no O–O or metal–metal bond. A wider search can still find lower ones. A sputtered or ALD film isn't made so, and its structure may differ.", "known_errors": "At three sites in r²SCAN with a whole hole, a 3×3×3 mesh in place of the four k-points changed the cross-section by 1% on average, and moved the edge and peaks by at most 0.1 eV, though a faint peak can come or go. No larger cell was tried, and no second code has repeated a spectrum.", "lab_check": "Six measured peaks of crystalline β-Ga₂O₃, In₂O₃ and Mg(OH)₂ were compared with our nearest ones. On the scale that we had fixed beforehand, from the highest peaks of ZnO and MgO, r²SCAN's with a whole hole were 1.0 eV off on average, or 30% of the peaks' spacing, which misses our bar of 15%. That matched different peaks of MgO, so after seeing the spectra we set the scale here on ZnO alone. On it the miss is 0.5 eV (15%) with a whole hole in either functional, which is no fresh test. Half a hole does as well on the oxides, but gives no separate first peak in the hydroxide. The heights weren't checked, and we found no measured spectrum of a film like these or of a defect.", "series": "O K edges: added H atoms in amorphous In–Ga–Zn oxide (In:Ga:Zn = 1:1:4)", "cell": {"name": "cell 2, site 146", "atoms_with_no_defect": "In12 Ga12 Zn48 O84", "side_Å": 12.43, "film's_density_g/cm³": 5.7}, "charge": "+1", "hydrogen_is": "a hydroxyl", "atoms_within_4_Å_of_the_defect_or_described_below,_by_their_numbers_in_this_cell,_xyz_in_Å": "H 156: 0.00 0.00 0.00; O 135: -0.74 -0.65 -0.14; O 146: 1.30 0.83 0.36; Zn 49: 0.04 -2.00 -1.51; In 9: -1.27 -1.01 1.99; O 130: -0.56 2.37 -1.01; Ga 20: 0.88 1.51 2.02; O 127: -0.96 1.06 2.31; In 5: 2.72 -0.63 -0.04; Zn 33: 1.51 2.19 -1.10; In 11: -1.31 1.00 -2.41; O 115: 1.99 -2.09 -1.38; O 99: -0.92 -1.01 -2.91; In 10: -1.74 2.65 0.92; O 122: 2.67 0.83 -2.05; O 123: 2.40 -1.75 1.83; O 109: -0.75 -2.97 1.70; Zn 57: -3.60 -0.23 -0.23; O 136: 0.24 3.24 1.81; O 144: -3.41 1.50 0.54; O 86: -2.99 -2.24 -0.53; O 128: 2.39 0.90 2.85; O 72: 0.03 -1.13 3.72; O 139: -3.28 0.24 -2.07; Zn 26: -1.63 -3.53 0.14; Zn 37: 1.11 -3.29 1.81", "O": "atom 135", "is": "a hydroxyl's O", "neighbours_(and_how_many_O_each_metal_has)": "Zn at 2.07 Å (4 O), In at 2.22 Å (5 O); H at 0.998 Å", "from_the_defect_Å": 1.0, "in_the_perfect_film": "Zn at 1.95 Å (4 O), In at 2.04 Å (5 O), In at 2.10 Å (6 O)", "moved_from_there_Å": 1.94, "initial-state_shift_in_r²SCAN_eV": -0.12, "of_which_the_change_from_the_perfect_film_eV": 0.36, "absorption_in_the_perfect_film": {"cross-section_in_Mb_at_every_0.5_eV_from_528_eV": {"r²SCAN, whole hole": "0.00 0.00 0.00 0.00 0.02 0.06 0.19 0.40 0.62 0.79 0.80 0.70 0.71 0.71 0.62 0.60 0.60 0.58 0.55 0.56 0.58 0.58 0.56 0.51 0.49 0.55 0.64 0.68 0.63 0.54 0.47 0.44 0.43 0.44 0.45 0.42 0.37 0.34 0.34 0.34 0.36", "r²SCAN, half a hole": "0.00 0.00 0.00 0.01 0.06 0.15 0.29 0.45 0.63 0.77 0.79 0.75 0.80 0.81 0.80 0.77 0.70 0.64 0.64 0.67 0.66 0.64 0.59 0.56 0.58 0.68 0.77 0.83 0.78 0.67 0.58 0.53 0.53 0.54 0.52 0.47 0.43 0.41 0.41 0.43 0.41", "LAK, whole hole": "0.00 0.00 0.00 0.00 0.02 0.07 0.21 0.40 0.61 0.78 0.80 0.72 0.73 0.70 0.60 0.58 0.57 0.56 0.54 0.54 0.56 0.56 0.53 0.49 0.46 0.51 0.60 0.65 0.62 0.53 0.46 0.43 0.43 0.44 0.44 0.42 0.37 0.34 0.34 0.34 0.35"}, "peaks_in_eV_(and_Mb)": {"r²SCAN, whole hole": "532.7 (0.82), 534.3 (0.73), 538.0 (0.58), 541.4 (0.68)", "r²SCAN, half a hole": "532.8 (0.80), 534.3 (0.82), 537.6 (0.67), 541.5 (0.83)", "LAK, whole hole": "532.7 (0.81), 538.1 (0.56), 541.5 (0.65)"}, "edge_eV": {"r²SCAN, whole hole": 531.15, "r²SCAN, half a hole": 530.86, "LAK, whole hole": 531.11}, "mean_energy_eV": {"r²SCAN, whole hole": 538.67, "r²SCAN, half a hole": 538.78, "LAK, whole hole": 538.64}}, "absorption_with_the_defect": {"cross-section_in_Mb_at_every_0.5_eV_from_528_eV": {"r²SCAN, whole hole": "0.00 0.00 0.00 0.00 0.00 0.00 0.01 0.04 0.13 0.30 0.52 0.61 0.59 0.64 0.70 0.64 0.60 0.67 0.71 0.64 0.65 0.88 1.25 1.42 1.21 0.92 0.71 0.61 0.49 0.38 0.35 0.37 0.38 0.38 0.42 0.42 0.40 0.36 0.33 0.36 0.41", "r²SCAN, half a hole": "0.00 0.00 0.00 0.00 0.00 0.01 0.03 0.09 0.18 0.35 0.51 0.53 0.58 0.72 0.77 0.72 0.67 0.62 0.58 0.55 0.57 0.65 0.74 0.79 0.93 1.27 1.53 1.43 0.95 0.62 0.54 0.51 0.50 0.52 0.52 0.50 0.44 0.39 0.40 0.44 0.48", "LAK, whole hole": "0.00 0.00 0.00 0.00 0.00 0.00 0.01 0.03 0.11 0.26 0.48 0.62 0.60 0.63 0.69 0.66 0.61 0.65 0.71 0.66 0.64 0.84 1.22 1.40 1.18 0.88 0.68 0.60 0.51 0.40 0.34 0.36 0.38 0.38 0.40 0.42 0.41 0.37 0.33 0.34 0.39"}, "peaks_in_eV_(and_Mb)": {"r²SCAN, whole hole": "535.0 (0.70), 536.9 (0.71), 539.4 (1.42), 545.3 (0.43)", "r²SCAN, half a hole": "534.9 (0.77), 541.1 (1.55)", "LAK, whole hole": "535.0 (0.70), 537.0 (0.71), 539.4 (1.40), 545.5 (0.42)"}, "edge_eV": {"r²SCAN, whole hole": 532.39, "r²SCAN, half a hole": 532.22, "LAK, whole hole": 532.48}, "mean_energy_eV": {"r²SCAN, whole hole": 539.37, "r²SCAN, half a hole": 539.82, "LAK, whole hole": 539.38}}, "change_from_the_perfect_film_eV": {"edge": {"r²SCAN, whole hole": 1.24, "r²SCAN, half a hole": 1.35, "LAK, whole hole": 1.37}, "mean energy": {"r²SCAN, whole hole": 0.69, "r²SCAN, half a hole": 1.04, "LAK, whole hole": 0.74}}, "run_times": ["r²SCAN ground state, with core levels and field gradients, in VASP, 2 runs (156 to 157 atoms): 633 to 717 s each on 16 vCPUs (AMD EPYC).", "r²SCAN single point with a core hole, and its absorption at that density, in VASP, 2 runs (156 to 157 atoms): 1,841 to 2,026 s each on 16 vCPUs (AMD EPYC).", "r²SCAN single point with half a core hole, and its absorption at that density, in VASP, 2 runs (156 to 157 atoms): 1,168 to 1,536 s each on 16 vCPUs (AMD EPYC).", "LAK single point with a core hole, and its absorption at that density, in VASP, 2 runs (156 to 157 atoms): 1,939 to 3,023 s each on 16 vCPUs (AMD EPYC).", "LAK ground state, with core levels and field gradients, in VASP, 2 runs (156 to 157 atoms): 452 to 643 s each on 16 vCPUs (AMD EPYC, Intel Xeon)."]}